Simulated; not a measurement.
{"material": "amorphous Si₆₅Zn₃₅ oxide", "family": "silicate glasses and oxynitrides", "design": {"base": "Si", "second": "Zn", "second_percent": 35, "third": null, "third_percent": 0, "fourth": null, "fourth_percent": 0, "nitrogen": 0}, "nominal_atomic_percent": {"O": 62.26, "Si": 24.53, "Zn": 13.21}, "method": "One cell of this glass, which learned potentials quenched from the melt and DFT then relaxed. One cell's values scatter about the glass's. Springs kept the hot anions from pairing. So fast a quench leaves more disorder than a real glass has, and the composition may really crystallise or unmix. VASP then calculated the cells in r²SCAN+rVV10 at one k-point, without spin. A cell counts as relaxed if no force is over 0.15 eV/Å. A learned potential proposes how the ions follow a strain or a field, and directions in which it slides are pinned. That can leave one cell's modulus a fifth too high. The moduli are Voigt's averages, an upper bound. Neighbours are counted within 1.32 times the cation's usual distance to its three nearest anions, and their means are over the cations. The mean bond length averages each kind of bond's median. The formation energy is from the elements' crystals and molecules, whose runs had their own cutoff and k-meshes, with no correction. The electrons' responses are plain r²SCAN's. The spectrum is of independent electrons on a finer mesh, with the empty bands raised by HSE06's shift. Tauc's line is fitted where α is 30,000 to 200,000 per cm, and no gap is given where it ends well below the cells' lowest transitions. The index is at 633 nm, from ε∞ in a finite field, with that spectrum's dispersion.", "check_against_measurements": {"summary": "Against measurements on dense films and bulk glasses of oxides and oxynitrides, this method's mean error, and its root-mean-square error in a change, were: density 1% low and 5% (45 cases); Young's modulus 18% low and 21% (29 cases); index 1% high and 3% (34 cases); dielectric constant κ 3% low and 37% (76 cases); Tauc gap 13% low and 23% (31 cases, and 1 with no value). Over amorphous materials of all sorts, they were 1% high and 2% for 50 bond lengths, and 1% high and 13% for 53 coordination numbers. No formation energy or thermal conductivity was compared.", "properties": {"density": {"bar": "met", "least_change_taken_as_resolved": "12%"}, "Young's modulus": {"bar": "missed, with an error in a change of 21% (23% among films), against a bar of 11% and 64% for predicting no change", "least_change_taken_as_resolved": "26%"}, "refractive index": {"bar": "missed, with an error in a change of 4.1% among films, against a bar of 3.5% and 19% for predicting no change", "least_change_taken_as_resolved": "7%"}, "dielectric constant κ": {"bar": "missed, with an error in a change of 37% (45% among films), against a bar of 15% and 90% for predicting no change", "least_change_taken_as_resolved": "57%"}, "Tauc gap": {"bar": "missed, with an error in a change of 23%, against a bar of 9% and 39% for predicting no change", "least_change_taken_as_resolved": "26%"}, "mean bond length": {"bar": "missed, with an error in a change of 2.7% among films, against a bar of 2% and 22% for predicting no change", "least_change_taken_as_resolved": "4%"}, "mean coordination number": {"bar": "missed, with an error in a change of 13% (15% among films), against a bar of 10% and 69% for predicting no change", "least_change_taken_as_resolved": "17%"}}}, "atoms_in_the_cell": {"O": 61, "Si": 24, "Zn": 13}, "density_g_per_cm3": 3.071, "youngs_modulus_gpa": 64.59, "mean_coordination": 3.973, "mean_bond_length_angstrom": 1.744, "formation_energy_ev_per_atom": -2.569, "static_dielectric_constant": 5.943, "refractive_index": 1.589, "tauc_gap_ev": 4.557, "bulk_modulus_gpa": 35.408, "shear_modulus_gpa": 27.003, "electronic_dielectric_constant": 2.484, "hse06_gap_between_levels_at_gamma_ev": 4.35, "failures": [], "structure_from_the_learned_potential": {"cubic_cell_side_angstrom": 11.155, "positions_angstrom": {"O": [[5.705, 10.224, 4.469], [5.662, 2.666, 6.914], [8.049, 4.041, 8.285], [0.577, 7.786, 9.008], [8.09, 11.057, 3.704], [2.308, 8.491, 1.336], [6.327, 3.348, 1.591], [7.125, 6.356, 9.266], [6.053, 5.281, 7.164], [1.064, 2.694, 5.552], [10.658, 7.046, 5.101], [8.571, 6.345, 7.06], [4.853, 8.295, 0.76], [6.871, 9.001, 9.385], [2.974, 7.74, 10.047], [10.139, 1.9, 3.791], [9.601, 2.207, 9.432], [4.021, 8.79, 5.803], [9.243, 7.816, 9.735], [0.247, 11.036, 1.946], [3.086, 1.051, 9.427], [1.984, 1.32, 3.408], [0.131, 8.068, 2.764], [2.685, 7.089, 7.552], [1.489, 8.762, 4.962], [5.852, 0.636, 2.423], [9.942, 4.273, 5.843], [6.183, 7.629, 4.873], [0.85, 6.34, 0.834], [6.758, 9.258, 2.282], [5.924, 6.663, 2.412], [2.365, 1.004, 0.85], [2.914, 0.773, 5.801], [0.973, 5.226, 7.109], [0.076, 4.449, 3.254], [3.553, 10.107, 10.7], [4.889, 10.499, 8.437], [5.049, 5.251, 4.362], [7.677, 5.578, 3.995], [7.366, 0.242, 8.397], [2.402, 5.163, 9.309], [7.606, 1.597, 0.688], [2.43, 5.649, 4.711], [9.059, 3.506, 2.071], [7.366, 7.581, 0.389], [4.355, 5.55, 11.127], [10.212, 9.717, 4.574], [0.392, 2.534, 1.632], [2.413, 9.699, 8.348], [3.33, 4.653, 2.495], [9.048, 1.14, 6.617], [10.297, 4.823, 9.366], [3.596, 4.583, 6.992], [3.464, 3.12, 4.627], [6.545, 9.402, 6.779], [2.953, 3.276, 10.896], [8.232, 4.05, 10.857], [4.872, 1.565, 0.173], [10.398, 10.15, 9.093], [4.792, 3.907, 9.104], [11.082, 8.729, 0.17]], "Si": [[7.462, 5.555, 7.895], [3.419, 8.633, 0.178], [7.941, 3.187, 1.004], [3.292, 1.696, 10.919], [2.328, 1.949, 4.888], [6.446, 10.095, 8.268], [5.07, 4.012, 7.491], [6.28, 6.261, 4.019], [3.568, 4.635, 4.119], [6.057, 1.675, 1.227], [6.638, 10.591, 3.209], [6.244, 7.977, 1.46], [10.476, 3.09, 2.759], [3.718, 4.508, 10.147], [10.559, 8.757, 9.785], [9.109, 3.692, 9.511], [0.765, 7.949, 1.306], [2.416, 5.429, 7.674], [7.651, 7.703, 9.955], [1.222, 1.135, 1.986], [5.591, 8.988, 5.516], [3.485, 10.659, 9.176], [11.143, 8.385, 4.384], [2.156, 8.133, 8.711]], "Zn": [[10.261, 2.391, 5.722], [7.294, 1.864, 7.212], [5.052, 4.95, 1.579], [10.239, 5.36, 7.44], [9.943, 11.129, 3.056], [2.611, 10.199, 5.479], [9.121, 5.906, 5.083], [8.962, 10.804, 5.497], [1.489, 4.966, 2.074], [0.55, 5.727, 10.204], [0.648, 4.661, 5.182], [9.353, 0.498, 8.71], [2.747, 7.37, 5.423]]}}, "structure_relaxed_by_dft": {"cubic_cell_side_angstrom": 11.057, "positions_angstrom": {"O": [[5.539, 10.064, 4.326], [5.598, 2.561, 6.853], [7.963, 3.978, 8.16], [0.55, 7.734, 8.93], [7.975, 10.941, 3.789], [2.216, 8.581, 1.255], [6.268, 3.321, 1.556], [7.009, 6.269, 9.127], [5.935, 5.183, 7.038], [1.085, 2.62, 5.526], [10.589, 6.927, 5.125], [8.413, 6.311, 6.9], [4.761, 8.271, 0.83], [6.626, 8.89, 9.205], [2.941, 7.701, 9.944], [10.043, 1.872, 3.79], [9.605, 2.281, 9.394], [4.089, 8.63, 5.874], [9.067, 7.862, 9.484], [0.224, 10.86, 2.004], [2.987, 1.09, 9.287], [2.016, 1.221, 3.414], [0.141, 8.01, 2.81], [2.652, 6.985, 7.479], [1.513, 8.654, 5.006], [5.804, 0.651, 2.375], [9.839, 4.197, 5.814], [6.287, 7.562, 4.862], [0.891, 6.324, 0.86], [6.785, 9.215, 2.203], [5.897, 6.64, 2.401], [2.348, 0.906, 0.837], [2.963, 0.736, 5.84], [0.922, 5.142, 7.074], [0.078, 4.404, 3.228], [3.623, 10.053, 10.478], [4.828, 10.525, 8.163], [5.001, 5.257, 4.362], [7.618, 5.42, 3.89], [7.324, 0.299, 8.463], [2.356, 5.106, 9.262], [7.544, 1.584, 0.606], [2.395, 5.568, 4.642], [9.012, 3.452, 2.005], [7.26, 7.519, 0.312], [4.335, 5.547, 11.016], [10.099, 9.594, 4.684], [0.427, 2.45, 1.644], [2.391, 9.619, 8.175], [3.345, 4.571, 2.46], [8.981, 1.076, 6.624], [10.138, 4.944, 9.28], [3.504, 4.457, 6.926], [3.489, 3.048, 4.591], [6.656, 9.518, 6.606], [2.916, 3.251, 10.869], [8.107, 4.081, 10.733], [4.826, 1.527, 0.098], [10.401, 10.14, 9.039], [4.734, 3.834, 9.037], [10.824, 8.588, 0.196]], "Si": [[7.344, 5.482, 7.75], [3.382, 8.634, 0.145], [7.874, 3.169, 0.956], [3.229, 1.663, 10.808], [2.363, 1.873, 4.884], [6.39, 10.101, 8.157], [4.982, 3.901, 7.416], [6.269, 6.197, 3.985], [3.562, 4.563, 4.084], [5.999, 1.662, 1.158], [6.566, 10.508, 3.166], [6.196, 7.94, 1.428], [10.402, 3.033, 2.737], [3.68, 4.465, 10.087], [10.424, 8.714, 9.682], [9.033, 3.742, 9.417], [0.718, 7.93, 1.323], [2.363, 5.335, 7.628], [7.499, 7.647, 9.775], [1.228, 1.038, 2.003], [5.614, 8.909, 5.456], [3.453, 10.629, 8.97], [0.002, 8.293, 4.438], [2.129, 8.064, 8.602]], "Zn": [[10.183, 2.311, 5.727], [7.292, 1.912, 7.212], [5.047, 4.937, 1.552], [10.124, 5.458, 7.322], [9.866, 11.004, 3.199], [2.638, 10.049, 5.609], [9.071, 5.775, 4.943], [8.683, 10.542, 5.614], [1.511, 4.948, 2.081], [0.537, 5.743, 10.133], [0.649, 4.565, 5.157], [9.339, 0.571, 8.669], [2.798, 7.253, 5.384]]}}, "run_times": ["melt and quench on the learned potential PET-MAD-S 1.6 (with VASP's single points, to correct its pressure), 6 runs (98 to 101 atoms): 3,765 to 8,318 s each on 4 vCPUs (AMD EPYC, Intel Xeon).", "r²SCAN+rVV10 relaxation in VASP, 6 runs (98 to 101 atoms): 689 to 4,106 s each on 16 vCPUs (AMD EPYC, Intel Xeon).", "r²SCAN response to a field in VASP, 4 runs (98 to 101 atoms): 1,002 to 2,077 s each on 16 vCPUs (AMD EPYC, Intel Xeon).", "r²SCAN+rVV10 force constants in VASP, 4 runs (98 to 101 atoms): 1,300 to 1,923 s each on 16 vCPUs (AMD EPYC).", "r²SCAN+rVV10 elastic constants in VASP, 6 runs (98 to 101 atoms): 1,594 to 3,095 s each on 16 vCPUs (AMD EPYC, Intel Xeon).", "HSE06 levels in VASP, 4 runs (98 to 101 atoms): 125 to 231 s each on 16 vCPUs (AMD EPYC, Intel Xeon).", "r²SCAN optical spectrum in VASP, 4 runs (98 to 101 atoms): 393 to 773 s each on 16 vCPUs (AMD EPYC, Intel Xeon).", "r²SCAN response to a field in VASP (again, by damped steps, as the Born charges had missed their sum rule), 2 runs (98 atoms): 1,152 to 1,429 s each on 16 vCPUs (Intel Xeon)."]}